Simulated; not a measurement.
{"formula": "Hf2Ni6Al", "space_group": "P-3m1", "property": "optical response and colour of a metal", "method": {"name": "r²SCAN", "program": "dft", "known_error": "In our tests on 21 metals, its reflectance near 633 nm missed the measured one by 4 percentage points in the median, but by 19 to 28 in copper, TiN and AuAl₂, and in an earlier test by 38 in VN."}, "notes": ["The spectrum is that of independent particles, without local fields or spin–orbit coupling. The free electrons' damping isn't calculated, but taken as 0.1 eV. The transitions between bands are smeared by 0.1 eV, and their lifetimes, which would smooth peaks and dips, are left out.", "A reflectance is a flat surface's at normal incidence, and the colour is that of its mirror reflection in daylight. They and ε are means over polarisations. The film is free-standing and has that mean ε, and the sunlight is AM1.5G. The sphere is far smaller than the wavelength, and a value for a range is a mean over photon energy.", "The lowest plasmon is taken as the first energy at which ε₁ rises through zero with an ε₂ under 2, or under 5 if that zero is sharp. The strongest peak of energy loss can lie far higher. Over 8 eV ε₁ often grazes zero, so the plasmon can be many eV wide, and another zero could have counted. Its energy hasn't been tested against measurement."], "values": {"unscreened_plasma_energy_of_free_electrons_eV": 3.53, "least_unscreened_plasma_energy_over_polarisations_eV": 3.26, "polarisation_of_plasmon_and_onset": "along c", "lowest_plasmon_eV": 15.15, "interband_onset_eV": null, "reflectance_percent": {"450 nm": 58, "550 nm": 60, "633 nm": 61, "650 nm": 62}, "permittivity_at_633_nm": {"ε1": -4.6, "ε2": 24}, "interband_ε2": {"0.5 eV": 80, "0.75 eV": 49, "1 eV": 42, "1.25 eV": 34, "1.5 eV": 30, "2 eV": 24, "3 eV": 13, "5 eV": 7.2}, "plasmonic_quality_−ε1/ε2_at_633_nm": 0.19, "colour_CIELAB": {"L*": 82, "a*": -1, "b*": 2, "C*": 2}, "sunlight_absorbed_by_an_opaque_piece_percent": 38, "daylight_through_a_10_nm_film_percent": 19, "width_of_hyperbolic_range_eV": 0.0, "absorption_of_a_small_sphere_in_water_um2_per_um3": {"400 to 700 nm": 15, "700 to 1350 nm": 4.2}, "mean_interband_ε2_from_800_to_2500_nm": 43}, "structure": {"cell": {"a": 5.023, "c": 5.386}, "sites": [["Hf", "2d", "1/3", "2/3", 0.1596], ["Ni", "6i", 0.1754, 0.8246, 0.6724], ["Al", "1a", 0, 0, 0]], "relaxed_in": "r²SCAN", "starting_structure": "a calculated one from the Alexandria database"}, "ground_state": {"method": "r²SCAN", "program": "dft", "energy_above_hull_meV_per_atom": 94, "magnetic_order": "none"}, "notes_on_the_results": {"notes": ["The free electrons' plasma energy is 3.53 eV (3.3 across c and 4.0 along c). The plasmon is given for light polarised along c, where the crystal conducts best. That polarisation's ε₁ first rises through zero at 3.45 eV, but with an ε₂ of 10 that is too damped to count as a plasmon. The lowest zero that is sharp, or has little loss, is the plasmon at 15.15 eV.", "For light polarised along c, the ε₂ of the transitions between bands is already over 1 at 0.3 eV, the lowest energy that is looked at, so no onset is given. A clear window, in which it stays under 1 just above the plasmon, is looked for only where the plasmon lies under 5 eV.", "At 633 nm, depending on the polarisation, it reflects 60% across c and 62% along c, a contrast of 2 points.", "The absorption of a small sphere of it in water has no strong, clear peak between 0.5 and 5 eV, but rises to 73 μm² per μm³ by 5 eV. The sphere's plasmon needs ε₁ near −3.5 and a small ε₂.", "From 0.80 eV to 1.66 eV, ε₁ is negative for one polarisation and positive for another, and that is the widest of several such stretches. But to count as hyperbolic it has to be larger in size than ε₂ in both, and no such range is 0.05 eV wide. Within that stretch it comes nearest at 1.52 eV, where ε is 3.4 + 34i across c and −4.9 + 25i along c."]}, "run_times": {"this_property": ["r²SCAN single point with independent-particle optics (9 atoms, 600 k-points, 160 bands, k·p interpolation between the k-points): 4.1 min on 4 vCPUs (Intel Xeon)."]}}